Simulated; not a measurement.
{"formula": "Sn5SbTe4", "space_group": "I4/m", "property": "plasma frequency and Fermi velocity", "method": {"name": "r²SCAN+rVV10", "program": "The DFT code and BoltzTraP2 26.3.1", "known_error": "In our tests on 28 metals, its plasma frequencies missed the measured ones by 13% in the median and were mostly too high, most of all in the magnets Fe and FeSn, at 1.7 and 2.6 times the measured."}, "notes": ["BoltzTraP2 interpolated the bands from 1998 irreducible k-points. The sums over the Fermi surface are at 300 K, without spin–orbit coupling. The plasma frequency is Drude's, unscreened. All electrons are taken to have one mean free path λ, which isn't calculated. Correlations that make electrons heavier are left out."], "structure": {"cell": {"a": 9.938, "c": 6.244}, "sites": [["Sn", "2a", 0, 0, 0], ["Sn", "8h", 0.2094, 0.4007, 0], ["Sb", "2b", 0, 0, 0.5], ["Te", "8h", 0.1003, 0.7, 0]], "relaxed_in": "r²SCAN+rVV10", "starting_structure": "a calculated one from the Alexandria database"}, "values": {"plasma_frequency_eV": 3.91, "rms_fermi_velocity_1e5_m_per_s": 6.96, "resistivity_times_mean_free_path_1e-16_ohm_m2": 24.9, "lowest_plasma_frequency_eV": 3.65, "highest_plasma_frequency_eV": 4.39, "resistivity_times_mean_free_path_along_best_axis_1e-16_ohm_m2": 19.7, "resistivity_times_mean_free_path_along_worst_axis_1e-16_ohm_m2": 28.8}, "ground_state": {"method": "r²SCAN+rVV10", "program": "dft", "energy_above_hull_meV_per_atom": 16, "magnetic_order": "none"}, "notes_on_the_results": {"notes": ["The plasma frequency is 3.65 eV in the ab plane and 4.39 along c, with a root mean square of 3.91. On their own k-mesh, these sums have 0.37 states per eV and atom at the Fermi level.", "The resistivity times λ is 28.8 × 10⁻¹⁶ Ω m² in the ab plane and 19.7 along c, with a harmonic mean of 24.9."]}, "run_times": {"this_property": ["r²SCAN+rVV10 single point with band energies, 9 runs (10 atoms, 160 k-points): from 6 s (bands at 42 k-points) to 72 s (bands at 1,998 k-points) on 16 vCPUs (AMD EPYC), summing to 4.1 min.", "BoltzTraP2, band interpolation and Boltzmann transport, 5 runs (10 atoms, 5 bands): from 6 s (42 irreducible k-points) to 27 s (1,998 irreducible k-points) on 4 vCPUs (Intel Xeon), summing to 55 s.", "Together these used 70 vCPU-minutes."]}}